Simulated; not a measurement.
{"formula": "RhIr", "space_group": "C2/m", "property": "electric field gradients and quadrupole couplings", "method": {"name": "r²SCAN", "program": "dft", "known_error": "These runs use's own PAW data, which differ from the ground state's."}, "notes": ["The gradients are for atoms at rest. Vzz is the tensor's principal value of largest size. A coupling is the size of eQVzz/h, for the isotope's tabulated quadrupole moment Q (Stone, IAEA, INDC(NDS)-0833, 2021).", "Spin–orbit coupling is left out, which can move the gradients at and beside Ir. In our tests it moved some heavy elements' by next to nothing, and Bi's in Bi₂Se₃ by over half."], "caution": "Some of these results are doubtful; see the notes after them.", "values": {"sites": {"Rh": {"Vzz_1e21_V_per_m2": -0.94, "asymmetry": 0.19}, "Ir": {"Vzz_1e21_V_per_m2": -1.21, "asymmetry": 0.4, "Vzz_axis": "along b (towards a neighbouring Ir)", "isotope": "191Ir", "quadrupole_coupling_size_MHz": 23.9, "highest_NQR_line_MHz": 12.3}}}, "structure": {"cell": {"a": 8.963, "b": 2.702, "c": 4.678, "beta": 99.98}, "sites": [["Rh", "4i", 0.1235, 0, 0.3745], ["Ir", "4i", 0.3734, 0, 0.1217]], "relaxed_in": "r²SCAN", "starting_structure": "a calculated one from the Open Quantum Materials Database"}, "ground_state": {"method": "r²SCAN", "program": "dft", "energy_above_hull_meV_per_atom": 0, "magnetic_order": "none"}, "notes_on_the_results": {"notes": ["At Ir, a coarser mesh of k-points changes the gradient by 7%.", "By Löwdin's projections in the DFT code, Ir's d orbitals hold 7.82 electrons, and dxy + dx²−y² − (dxz + dyz)/2 − dz² is +0.01, with z along the axis of Vzz. These counts move charge from anions to cations, so they compare only between sites with like neighbours, and to about 0.03 electron. A positive imbalance makes Vzz more positive, but uneven p orbitals, which aren't counted, often outweigh it.", "The gradient at Ir is less sure than the known error says.", "At Rh, a coarser mesh of k-points may change the gradient by up to a quarter, or by 0.04 × 10²¹ V/m² where it is small."]}, "run_times": {"this_property": ["r²SCAN single point with electric field gradients (4 atoms, 19,000 k-points): 41 s on 16 vCPUs (Intel Xeon).", "r²SCAN single point with electric field gradients on a coarser k-mesh as a check (4 atoms, 7,290 k-points): 36 s on 4 vCPUs (AMD EPYC).", "r²SCAN single point (4 atoms, 3,456 k-points): 15 s on 16 vCPUs (AMD EPYC).", "Together these used 17 vCPU-minutes."]}}